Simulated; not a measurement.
{"material": "amorphous SiO₂/largely crystalline HfO₂ with an oxide layer of 50% Hg and 50% Lu", "family": "dipole layers between amorphous silica and largely crystalline hafnia", "design": {"dopant": "Lu", "codopant": "Hg", "share": 50}, "added_cations_1e14_per_cm2": {"Hg": 3.63, "Lu": 3.63}, "method": "Learned potentials made this structure. NEP89 quenched the two films, and PET-MAD relaxed them, and then, with every mass set to 25 u, melted the middle of the stack at 5000 K, held it at 3200 K for 4.5 ps, cooled it to 1400 K in 9 ps and then to 100 K, and relaxed it. r²SCAN at 500 eV (PAW, Γ point, dipole correction) then relaxed it for up to 12 steps, towards 0.12 eV/Å. Atoms tagged 0 stayed where the potentials put them, and those tagged 2 moved as one body. The undoped stacks' and crystalline oxides' values were calculated beforehand in the DFT code, with the same PAW files. A threshold shift is the vacuum step of a blank, which is the same stack with a layer of HfO₂, less this stack's.", "check_against_measurements": "This method missed its check: for six elements, differences between mean shifts were 0.32 V off, where 0.25 was allowed and predicting no change gives 0.44. That supports a large change's direction, and not its size. The other quantities are unchecked. No measured shift was compared for Hg. No measured shift was compared for Lu.", "limits": "There is no silicon channel, gate metal or fixed charge, and the layer was put at the interface by hand. The potentials have no explicit long-range electrostatics. PET-MAD's energies favour large dipoles more than r²SCAN's do, so it probably exaggerates differences between layers. The slab's free faces can set its gap. The melt's height is fixed by an assumed volume for each oxide, which the added thickness mostly repeats.", "note": "This is one small glass. Its step scatters from glass to glass by 0.6 to 1.2 V, depending on the layer, so only the mean of many is a prediction. A state's shares are as the DFT code divides it among the atoms, and another division would give other shares.", "zero_of_the_shifts": "The blank only adds HfO₂ to HfO₂, which should shift nothing, yet its vacuum step lies 0.26 ± 0.05 V from that of the stack with no layer, for an unknown cause. So the zero of these shifts is unsure by about that much, and those from the blank were mostly more negative than the measured ones.", "r2SCAN": {"vacuum_step_hafnia_less_silica_eV": -1.636, "slab_gap_eV": 0.79, "highest_filled_state_shares": {"O": 0.96, "Si": 0.04, "Hf": 0.0, "Lu": 0.0, "Hg": 0.0}, "lowest_empty_state_shares": {"O": 0.53, "Si": 0.0, "Hf": 0.03, "Lu": 0.03, "Hg": 0.41}, "threshold_shift_V": -0.155, "largest_force_left_eV_per_angstrom": 0.474, "dopants": {"Hg": {"effective_coordination_number": 2.61, "oxygen_bond_angstrom": 2.132, "share_of_its_oxygens_on_Si": 0.33, "share_of_its_oxygens_on_Hf": 0.75}, "Lu": {"effective_coordination_number": 5.62, "oxygen_bond_angstrom": 2.209, "share_of_its_oxygens_on_Si": 0.35, "share_of_its_oxygens_on_Hf": 0.7}}, "Si_O_Si_bridges": 43, "oxygens_on_one_Si": 10, "O_O_bonds": 0}, "structure_from_the_learned_potentials": {"cell_angstrom": [10.5, 10.5, 29.0], "elements": "O O Si O Si O Si O O O O Si O Si O O Si O O O O O O Si O O O O Si O O O Si Si Si O O Si O O Si O Si O O Si Si O O Si O Si Si O Si Si O O O O O O O O O O O Si O O Si Si Hf O O Hf O Hf Hf O O O O O O Hf O Hf O O O O O Hf Hf O Hf Hf O O Hf Hf O O Hf Hf Hf O O Hf O Hf O O O O O O Hf Hf O O O Hf O Hf O O O O O O O O O O O O Hf O O O Hf Hf O Lu Lu O Hg Lu Hg O Lu O O Hg O O Hg O O O", "tags": "111000110001001010101111110011110111101001001100010100001011100110110101222222112212222211212222122111211211212111222212121211211121111121121121111111111111111111", "positions_angstrom": [[7.187, 3.104, 10.479], [4.017, 6.788, 8.776], [8.254, 3.339, 14.597], [10.055, 2.446, 8.956], [4.059, 4.326, 6.006], [10.076, 6.903, 7.798], [2.084, 6.632, 10.892], [7.443, 3.737, 13.21], [9.13, 8.247, 5.92], [6.52, 6.773, 7.761], [8.006, 0.011, 5.852], [4.094, 8.079, 9.763], [5.602, 4.932, 5.941], [1.937, 6.441, 5.699], [1.216, 7.432, 9.756], [5.473, 0.71, 6.589], [8.101, 6.668, 10.979], [7.048, 4.171, 7.993], [7.432, 7.607, 12.156], [9.766, 10.467, 7.705], [9.599, 0.547, 10.217], [5.665, 8.247, 9.926], [3.419, 9.437, 9.203], [3.124, 0.545, 9.366], [4.94, 4.332, 9.598], [9.336, 5.823, 11.526], [3.003, 5.303, 5.16], [2.064, 6.485, 7.324], [8.875, 0.709, 13.491], [5.719, 2.035, 12.349], [2.527, 5.224, 10.108], [4.012, 0.207, 13.073], [3.913, 1.186, 6.433], [6.905, 9.012, 12.74], [6.566, 4.308, 9.585], [6.178, 6.42, 18.14], [1.417, 6.406, 12.322], [9.46, 9.825, 6.215], [6.963, 5.64, 10.39], [7.665, 1.368, 8.046], [1.809, 9.397, 5.956], [8.16, 7.706, 9.675], [6.841, 5.403, 6.938], [6.835, 9.361, 7.965], [8.161, 9.784, 13.421], [0.294, 1.743, 10.29], [6.793, 7.977, 8.82], [0.389, 10.054, 5.431], [3.007, 0.001, 5.723], [4.984, 0.659, 11.878], [3.948, 2.685, 5.714], [3.717, 5.192, 8.96], [1.074, 7.456, 8.159], [0.328, 6.162, 5.394], [9.141, 1.09, 8.721], [9.542, 6.713, 6.272], [0.902, 0.341, 16.152], [3.537, 4.511, 7.487], [4.268, 0.985, 10.447], [8.4, 1.59, 12.22], [0.474, 2.782, 11.473], [3.166, 1.264, 7.878], [1.465, 8.93, 7.519], [1.69, 0.948, 9.969], [3.39, 7.601, 11.149], [2.218, 7.992, 5.194], [10.475, 0.427, 13.7], [7.179, 2.64, 12.029], [8.254, 5.712, 6.158], [2.065, 9.151, 14.394], [6.946, 0.243, 7.095], [0.684, 9.919, 14.798], [9.761, 8.839, 23.402], [2.757, 2.342, 21.833], [8.006, 4.746, 23.829], [8.01, 0.932, 22.314], [9.755, 2.344, 21.83], [4.508, 0.932, 22.317], [4.099, 9.443, 14.643], [1.028, 1.176, 20.125], [2.758, 7.59, 21.817], [1.009, 9.984, 23.834], [8.052, 3.641, 19.606], [8.012, 9.988, 23.835], [9.759, 5.062, 22.014], [6.26, 8.841, 23.406], [6.258, 10.317, 22.025], [1.011, 6.178, 22.297], [9.791, 3.828, 14.397], [8.371, 1.658, 14.748], [4.506, 9.987, 23.84], [3.966, 7.349, 15.138], [9.764, 7.59, 21.814], [2.76, 3.595, 23.415], [6.258, 3.598, 23.41], [8.007, 2.302, 23.786], [2.732, 2.613, 19.677], [9.757, 3.596, 23.412], [9.76, 10.316, 22.018], [4.506, 6.485, 20.217], [4.516, 10.353, 18.347], [7.963, 10.374, 18.588], [4.51, 2.3, 23.79], [2.695, 6.495, 18.231], [6.266, 7.736, 19.664], [1.009, 0.931, 22.312], [1.064, 5.216, 18.375], [0.966, 6.428, 20.136], [1.009, 7.542, 23.773], [9.66, 7.717, 19.745], [1.009, 4.74, 23.83], [9.655, 7.435, 16.465], [5.983, 3.795, 18.055], [7.966, 1.168, 20.186], [6.259, 5.063, 22.009], [8.012, 7.548, 23.768], [6.254, 2.343, 21.83], [2.761, 5.06, 22.016], [2.726, 7.865, 19.66], [8.01, 6.181, 22.295], [2.726, 9.224, 18.072], [4.51, 4.744, 23.831], [7.974, 6.489, 20.202], [2.759, 8.839, 23.405], [8.045, 8.998, 20.023], [9.754, 2.584, 19.65], [1.005, 2.297, 23.787], [4.443, 3.659, 20.059], [9.688, 6.323, 18.244], [0.941, 3.745, 19.9], [6.261, 7.593, 21.816], [0.885, 8.965, 19.766], [2.757, 1.212, 18.216], [2.649, 3.933, 18.044], [6.342, 9.182, 18.13], [6.174, 10.049, 11.709], [4.513, 7.547, 23.768], [10.042, 3.77, 17.748], [6.21, 2.578, 19.675], [2.759, 10.315, 22.021], [7.96, 6.573, 16.049], [6.342, 1.196, 18.105], [4.51, 6.179, 22.295], [1.113, 10.476, 18.389], [10.203, 8.66, 15.021], [4.422, 5.17, 18.553], [7.825, 4.932, 17.812], [9.514, 8.942, 17.863], [5.969, 6.962, 15.652], [0.217, 4.519, 12.559], [0.128, 2.422, 16.185], [7.528, 3.818, 15.923], [2.018, 6.714, 14.533], [4.533, 10.397, 16.247], [0.794, 6.3, 16.219], [3.502, 3.473, 14.869], [4.502, 8.93, 19.829], [2.022, 4.619, 14.034], [5.432, 2.438, 16.223], [5.859, 8.752, 13.936], [9.712, 1.053, 18.256], [4.568, 1.136, 20.085]]}, "structure_after_r2SCAN": {"cell_angstrom": [10.5, 10.5, 29.0], "elements": "O O Si O Si O Si O O O O Si O Si O O Si O O O O O O Si O O O O Si O O O Si Si Si O O Si O O Si O Si O O Si Si O O Si O Si Si O Si Si O O O O O O O O O O O Si O O Si Si Hf O O Hf O Hf Hf O O O O O O Hf O Hf O O O O O Hf Hf O Hf Hf O O Hf Hf O O Hf Hf Hf O O Hf O Hf O O O O O O Hf Hf O O O Hf O Hf O O O O O O O O O O O O Hf O O O Hf Hf O Lu Lu O Hg Lu Hg O Lu O O Hg O O Hg O O O", "tags": "111000110001001010101111110011110111101001001100010100001011100110110101222222112212222211212222122111211211212111222212121211211121111121121121111111111111111111", "positions_angstrom": [[7.061, 3.001, 10.356], [3.984, 6.785, 8.782], [8.029, 3.266, 14.443], [10.055, 2.446, 8.956], [4.059, 4.326, 6.006], [10.076, 6.903, 7.798], [2.053, 6.611, 10.878], [7.433, 3.706, 12.981], [9.13, 8.247, 5.92], [6.52, 6.773, 7.761], [8.006, 0.011, 5.852], [4.065, 8.066, 9.77], [5.602, 4.932, 5.941], [1.937, 6.441, 5.699], [1.204, 7.436, 9.758], [5.473, 0.71, 6.589], [7.991, 6.658, 10.995], [7.048, 4.171, 7.993], [7.219, 7.55, 12.15], [9.766, 10.467, 7.705], [9.598, 0.521, 10.205], [5.639, 8.225, 9.911], [3.377, 9.44, 9.269], [3.089, 0.553, 9.342], [4.891, 4.336, 9.6], [9.236, 5.888, 11.604], [3.003, 5.303, 5.16], [2.064, 6.485, 7.324], [8.621, 0.607, 13.36], [5.594, 2.025, 12.35], [2.483, 5.208, 10.099], [3.804, 0.211, 12.875], [3.913, 1.186, 6.433], [6.679, 8.955, 12.691], [6.506, 4.284, 9.542], [5.666, 6.212, 17.9], [1.323, 6.381, 12.288], [9.46, 9.825, 6.215], [6.94, 5.574, 10.387], [7.665, 1.368, 8.046], [1.809, 9.397, 5.956], [8.128, 7.698, 9.717], [6.841, 5.403, 6.938], [6.835, 9.361, 7.965], [7.896, 9.687, 13.484], [0.263, 1.727, 10.293], [6.793, 7.977, 8.82], [0.389, 10.054, 5.431], [3.007, 0.001, 5.723], [4.88, 0.683, 11.774], [3.948, 2.685, 5.714], [3.677, 5.192, 8.951], [1.074, 7.456, 8.159], [0.328, 6.162, 5.394], [9.141, 1.09, 8.721], [9.542, 6.713, 6.272], [0.457, 0.152, 15.988], [3.537, 4.511, 7.487], [4.278, 1.064, 10.333], [8.164, 1.413, 12.06], [0.337, 2.732, 11.523], [3.166, 1.264, 7.878], [1.465, 8.93, 7.519], [1.69, 0.99, 10.001], [3.369, 7.562, 11.165], [2.218, 7.992, 5.194], [10.212, 0.288, 13.499], [7.046, 2.568, 11.892], [8.254, 5.712, 6.158], [1.823, 9.199, 14.141], [6.946, 0.243, 7.095], [0.39, 9.795, 14.589], [9.18, 8.72, 23.139], [2.176, 2.223, 21.57], [7.425, 4.627, 23.566], [7.429, 0.813, 22.05], [9.175, 2.225, 21.567], [3.927, 0.813, 22.054], [3.807, 9.472, 14.395], [0.454, 1.079, 19.852], [2.177, 7.471, 21.554], [0.428, 9.865, 23.571], [7.4, 3.515, 19.243], [7.431, 9.869, 23.572], [9.179, 4.944, 21.751], [5.679, 8.722, 23.143], [5.677, 10.198, 21.761], [0.43, 6.059, 22.034], [9.581, 3.758, 14.395], [8.158, 1.592, 14.592], [3.925, 9.869, 23.576], [3.568, 7.421, 15.02], [9.183, 7.471, 21.551], [2.179, 3.476, 23.152], [5.678, 3.48, 23.147], [7.426, 2.183, 23.523], [2.151, 2.505, 19.435], [9.177, 3.478, 23.149], [9.18, 10.198, 21.755], [3.934, 6.363, 19.935], [3.956, 10.203, 18.248], [7.432, 10.217, 18.343], [3.93, 2.181, 23.527], [2.136, 6.371, 17.968], [5.711, 7.576, 19.424], [0.428, 0.812, 22.049], [0.467, 5.118, 18.084], [0.383, 6.312, 19.848], [0.428, 7.423, 23.509], [9.084, 7.574, 19.494], [0.429, 4.621, 23.567], [9.155, 7.301, 16.195], [5.294, 3.616, 17.495], [7.424, 1.063, 19.926], [5.678, 4.945, 21.746], [7.431, 7.429, 23.505], [5.674, 2.224, 21.567], [2.18, 4.942, 21.753], [2.158, 7.725, 19.423], [7.429, 6.062, 22.032], [2.232, 9.105, 17.827], [3.93, 4.626, 23.568], [7.414, 6.375, 19.943], [2.178, 8.72, 23.142], [7.482, 8.877, 19.763], [9.178, 2.462, 19.385], [0.424, 2.178, 23.524], [3.913, 3.541, 19.706], [9.097, 6.202, 17.959], [0.405, 3.627, 19.615], [5.68, 7.474, 21.553], [0.317, 8.832, 19.467], [2.234, 1.093, 17.992], [2.08, 3.786, 17.674], [5.737, 9.043, 17.884], [6.037, 10.037, 11.66], [3.932, 7.428, 23.505], [9.472, 3.635, 17.53], [5.659, 2.456, 19.481], [2.178, 10.196, 21.758], [7.496, 6.434, 15.699], [5.814, 1.046, 17.961], [3.929, 6.06, 22.032], [0.57, 10.352, 18.161], [10.118, 8.384, 14.788], [3.842, 5.095, 18.246], [7.331, 4.777, 17.439], [8.912, 8.805, 17.549], [5.513, 6.811, 15.373], [0.023, 4.497, 12.533], [-0.199, 2.271, 16.038], [7.093, 3.679, 15.643], [1.578, 6.836, 14.468], [4.116, 10.656, 15.955], [0.276, 6.114, 16.061], [2.735, 3.464, 15.267], [3.938, 8.805, 19.662], [1.777, 4.699, 13.998], [4.783, 2.085, 16.284], [5.557, 8.72, 13.831], [9.162, 0.911, 18.004], [4.004, 1.008, 19.863]]}, "run_times": ["melt and quench of 2 cells with the learned potential PET-MAD, 64 runs (162 atoms): 2,402 to 5,779 s each on 4 vCPUs (AMD EPYC, Intel Xeon).", "r²SCAN relaxation, 122 runs (162 atoms): 155 to 1,559 s each on 16 vCPUs (AMD EPYC, Intel Xeon).", "HSE06 single point, 3 runs (162 atoms): 502 to 911 s each on 16 vCPUs (AMD EPYC, Intel Xeon)."]}